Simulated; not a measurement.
{"formula": "TiFeRh4Zn2", "space_group": "P4/mmm", "property": "magnetic ground state among collinear orders", "method": {"name": "r²SCAN", "program": "dft", "known_error": "On metals of V to Ni other than oxides and halides in our tests, it told rightly whether a magnet has a net moment or is an antiferromagnet in 82 of 96, made strong magnets' net moments 14% too large on average, and gave moments to 13 of 22 that have no magnetic order. Its competing phases and elements may have used one too. Put on one zero, their energies agreed within 0.13 meV per atom in nine of ten, but about one magnetic run in fifty ended in another state."}, "notes": ["The moments are spins alone, and a site's is that within a sphere whose radius is about 0.4 of its atom's shortest bond.", "The polarisation is averaged over about 0.1 eV.", "Moments that are too large can reverse the polarisation's sign, as they do in iron.", "In our tests r²SCAN made most magnetic metals' net moments too large, a few by over half. A weak moment can be several times too large, and even a large one may not be real."], "caution": "Some of these results are doubtful; see the notes after them.", "structure": {"cell": {"a": 4.243, "c": 6.012}, "sites": [["Ti", "1a", 0, 0, 0], ["Fe", "1d", 0.5, 0.5, 0.5], ["Rh", "4i", 0, 0.5, 0.253], ["Zn", "1b", 0, 0, 0.5], ["Zn", "1c", 0.5, 0.5, 0]], "relaxed_in": "r²SCAN", "starting_structure": "a calculated one from the Open Quantum Materials Database"}, "values": {"magnetic_order": "ferromagnetic", "kind_of_order_is_decided_in_this_method": true, "net_moment_μB_per_formula_unit": 4.35, "magnetisation_T": 0.47, "site_moments_μB": {"Ti": -0.21, "Fe": 3.42, "Rh": 0.37}, "spin_polarisation_at_fermi_level_percent": 16, "list_of_orders": [{"order": "parallel spins", "energy_meV_per_magnetic_atom": 0}, {"order": "spins opposed in none of the Fe–Fe pairs at 4.24 Å and half at 6.02 Å", "energy_meV_per_magnetic_atom": 56}, {"order": "spins opposed in none of the Fe–Fe pairs at 4.24 Å and all at 6.02 Å", "energy_meV_per_magnetic_atom": 108}, {"order": "spins opposed in all of the Fe–Fe pairs at 4.24 Å and none at 6.02 Å", "energy_meV_per_magnetic_atom": 166}]}, "ground_state": {"method": "r²SCAN", "program": "dft", "energy_above_hull_meV_per_atom": 0}, "notes_on_the_results": {"notes": ["By their coarse meshes of k-points, the list's energies can be several meV off.", "This is the lowest state found from nine collinear starts. The list's distances and energies, per Fe, are from rougher runs with fewer k-points, on the structure relaxed from parallel spins. With the two compared states relaxed and with the full k-points, the best other state of short period (spins opposed in none of the pairs at 4.24 Å and all at 6.02 Å) lies 113 meV per Fe higher. An order that turns over less often, as with two layers up and two down, or unevenly, as with one spin in four, lies closer to parallel spins, at +56 meV per Fe in the rougher runs, but isn't counted as the best other state. The list leaves out further states, from +178 up."]}}